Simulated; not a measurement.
{"conductor": "Mo (bcc)", "boundary": "Σ9 (221)[1-10] symmetric tilt boundary", "disorientation_deg": 38.9, "guest": "F", "series": ["The resistance that guests add to the Σ9 (221)[1-10] symmetric tilt boundary of Mo (bcc)", "The resistance that F adds to conductors' grain boundaries"], "method": "Landauer transmission at zero bias between two semi-infinite perfect crystals, from plane-wave PAW DFT in our DFT code, in r²SCAN, PBEsol and LAK (the meta-GGA of Lebeda, Aschebrock and Kümmel), all on one structure. The junction's potential comes from a slab of 283 atoms, with about 15 Å or more of each crystal, k-points that span 38 Å or more, a Gaussian smearing of 0.1 eV and no search for lower electronic states. Each crystal's potential comes from a bulk run of its own. The plane waves fade out smoothly around 570 eV in r²SCAN, 510 eV in PBEsol and 570 eV in LAK. The conductance per area, G, is averaged over the electrons' energies at 300 K, with the atoms at rest, and is summed over 535 inequivalent k-points in r²SCAN, which the program refined. With G₁ and G₂ the perfect crystals' ballistic conductances, the specific resistance is 1/G − (1/G₁ + 1/G₂)/2, a formula that takes the arriving electrons' directions to be randomised. 1 fΩ m² is 10⁻¹⁵ Ω m². Those sizes and methods are of the cell with 1.12 guests per nm². The clean boundary has the same cutoffs, in its own repeat.", "structure_found_by": "The clean boundary is flat, ordered and at 0 K. 2,427 trials on interatomic potentials, ranked by the learned potential PET-MAD, proposed its forms. r²SCAN relaxed the best in a periodic bicrystal, whose boundaries are about 13 Å apart, and this is the lowest that ended soundly, or the simplest that ties with it. It was then set between two perfect crystals at r²SCAN's lattice, which were held at the offset of that bicrystal's grains, and r²SCAN relaxed the 20 Å between them again, in a slab with about 7 Å or more of each. At 1.12 guests per nm², a learned potential proposed the guest's sites, r²SCAN relaxed 7 of them, and the lowest sound one was taken. Every cell was relaxed as a bicrystal with guests at one of its two boundaries, whose grains could part and slide, and then between perfect crystals as the clean one was. The guests are an ordered array, and not a random one. The dilute guest had no moment over 0.1 μB, so no cell has spin.", "tests": "On 15 ordered grain boundaries in 11 conductors, 25 Å of each crystal in the slab changed the resistance by at most 0.5%. Relaxing a region about 10 Å thicker around each of those boundaries changed its resistance by at most 2%. As a second code, SIESTA with TBtrans repeated 200 of our smaller ordered boundaries in PBEsol, on the same structures and by the same formula. Of those, 95 had a guest, and 183 were drawn at random. It gave no result on 2 more. Our DFT code's whole resistance differed from SIESTA's by a median 1.3%, and by at most 20%. In seven null tests, in which the guest was the host's own atom in a shaken supercell, the resistance came within 1.5% of the clean boundary's, and our margin for a real change is twice that. Without the refined run, what the guests add in the main method moved by a median 0.2% of the clean boundary's resistance, and by at most 3%, in 51 cells of 19 cases. A null test at copper's coherent twin was then 3.6% off, so without that run the margin is 7% at a boundary that reflects under a tenth.", "lab_check": "We found no usable measurement of what a known amount of an impurity adds to a boundary's resistance. On elemental metals' clean boundaries this method missed its lab check, as in earlier studies, since real polycrystals resisted up to several times as much.", "the_dilute_site": {"about": "In r²SCAN, PBEsol and RPBE, on r²SCAN's structures, scaled to each method's lattice, at a fixed length and at 0 K. A negative energy favours the boundary over the guest's lowest site in the bulk. In 20 tests, twice the area moved such an energy by about 0.04 eV on average (3 to 6% of the mean size), and by 0.2 eV at most. The lab check above isn't of these energies.", "sort": "an added atom", "distance_from_the_boundary's_plane_A": 1.66, "segregation_energy_eV": {"r²SCAN": -2.94, "PBEsol": -2.8, "RPBE": -2.63}}, "by_coverage": [{"guests_per_nm2": 1.12, "guests'_spacing_along_their_rows_and_between_those_A": [9.5, 9.4], "doubts": ["Some of these results are doubtful; see the notes after them."], "results": {"r²SCAN": {"specific_resistance_fOhm_m2": 0.884, "conductance_per_fOhm_m2": 0.5816, "perfect_crystal's_ballistic_conductance_per_fOhm_m2": 1.2, "percent_of_channels_reflected": 51.4, "program's_estimate_of_the_k_sum's_error_in_the_conductance_percent": 0.8}, "PBEsol": {"specific_resistance_fOhm_m2": 0.847, "conductance_per_fOhm_m2": 0.6041, "perfect_crystal's_ballistic_conductance_per_fOhm_m2": 1.24, "percent_of_channels_reflected": 51.2, "program's_estimate_of_the_k_sum's_error_in_the_conductance_percent": 0.7}, "LAK": {"specific_resistance_fOhm_m2": 0.928, "conductance_per_fOhm_m2": 0.5565, "perfect_crystal's_ballistic_conductance_per_fOhm_m2": 1.15, "percent_of_channels_reflected": 51.7, "program's_estimate_of_the_k_sum's_error_in_the_conductance_percent": 0.8}}, "clean_boundary's_specific_resistance_fOhm_m2": {"r²SCAN": 0.893, "PBEsol": 0.846, "LAK": 0.944}, "added_resistance_fOhm_m2": {"r²SCAN": -0.01, "PBEsol": 0.001, "LAK": -0.016}, "added_as_percent_of_the_clean": {"r²SCAN": -1, "PBEsol": 0, "LAK": -2}, "agreement": "The change is within our margin of 3% in every method.", "in_r²SCAN": {"guest's_neighbours_within_1.25_times_its_shortest_bonds_A": {"Mo": [2.19, 2.21, 2.27, 2.32, 2.32]}, "widening_over_the_clean_boundary_A": 0.1, "grains'_slide_from_the_start_A": 0.07, "largest_change_in_a_distance_under_3.5_A_from_the_start_A": 0.07, "guest's_Bader_charge_e": -0.81}, "notes_on_the_results": {"doubts": ["In r²SCAN and PBEsol and LAK this cell or the clean one lacks the second, refined self-consistent run, so their difference is less sure.", "In the transmission's longer slab r²SCAN leaves a force of 0.10 eV/Å on a relaxed atom."]}}], "the_boundary": {"about": "In r²SCAN, for the clean boundary in the periodic bicrystal. A bond joins atoms within 3.8 Å. An atom is disturbed if its neighbours lie, as a root mean square, over a tenth of the shortest bond from their places in either grain.", "lattice_constants_A": [3.151, 3.151, 3.151], "energy_J_m2": 2.258, "excess_volume_A3_per_A2": 0.25, "repeat's_area_A2": 29.8, "the_boundary's_plane_is": "no mirror or glide plane", "disturbed_atoms_per_nm2": 33.6, "net_bonds_missing_per_nm2": 13.4, "shortest_distances_A": {"bicrystal": {"Mo–Mo": 2.41}, "bulk": {"Mo–Mo": 2.73}}}, "structure_at_1.12_guests_per_nm2": {"guest's_place_among_the_atoms_between_counted_from_0": 63, "repeat_in_the_plane_A": [[6.6838, 6.6838, 0.0], [-6.6838, 6.6838, 0.0]], "lower_crystal": {"fills_the_heights_below_A": 3.031, "vectors_A": [[-4.4559, 0.0, 0.0], [-2.2279, -6.6838, 0.0], [-2.2279, -1.4853, 0.5251]], "atoms_A": [["Mo", 0.0, 8.05, 6.444]]}, "atoms_between_A": [["Mo", -0.002, 3.592, 3.295], ["Mo", -2.228, 10.275, 3.294], ["Mo", 2.229, 10.275, 3.295], ["Mo", 4.455, 8.794, 3.822], ["Mo", -4.458, 8.796, 3.823], ["Mo", 0.002, 8.796, 3.823], ["Mo", 2.226, 7.308, 4.339], ["Mo", 0.001, 0.624, 4.339], ["Mo", -2.228, 7.311, 4.341], ["Mo", -0.001, 5.831, 4.864], ["Mo", 4.455, 5.83, 4.867], ["Mo", -4.456, 5.831, 4.864], ["Mo", -2.228, 4.35, 5.397], ["Mo", 2.225, 4.342, 5.393], ["Mo", 0.002, 11.026, 5.393], ["Mo", 2.231, 9.543, 5.923], ["Mo", -0.004, 2.859, 5.923], ["Mo", -2.228, 9.54, 5.915], ["Mo", 4.455, 8.057, 6.428], ["Mo", -0.001, 8.053, 6.438], ["Mo", -4.456, 8.053, 6.438], ["Mo", 0.003, 13.257, 6.966], ["Mo", 2.225, 6.574, 6.966], ["Mo", -2.228, 6.567, 6.969], ["Mo", 4.455, 5.087, 7.491], ["Mo", -4.46, 5.083, 7.499], ["Mo", 0.004, 5.083, 7.499], ["Mo", -0.003, 10.276, 8.015], ["Mo", 2.23, 3.592, 8.015], ["Mo", -2.228, 3.597, 8.022], ["Mo", 2.237, 8.796, 8.535], ["Mo", -0.01, 2.112, 8.535], ["Mo", -2.228, 8.794, 8.544], ["Mo", 4.455, 7.304, 9.068], ["Mo", -0.01, 7.306, 9.077], ["Mo", -4.447, 7.306, 9.077], ["Mo", 0.005, 12.507, 9.584], ["Mo", 2.222, 5.823, 9.584], ["Mo", -2.228, 5.806, 9.595], ["Mo", -2.228, 11.025, 10.117], ["Mo", 2.229, 11.025, 10.149], ["Mo", -0.002, 4.341, 10.149], ["Mo", 0.029, 9.529, 10.64], ["Mo", 2.198, 2.845, 10.64], ["Mo", -2.228, 2.86, 10.657], ["Mo", 2.217, 8.113, 11.092], ["Mo", 0.01, 1.429, 11.092], ["Mo", -2.228, 8.097, 11.104], ["Mo", 4.455, 6.571, 11.685], ["Mo", -4.449, 6.501, 11.737], ["Mo", -0.008, 6.501, 11.737], ["Mo", 0.014, 11.717, 12.094], ["Mo", 2.213, 5.034, 12.094], ["Mo", -2.228, 5.006, 12.093], ["Mo", -2.228, 10.302, 12.661], ["Mo", 0.012, 8.876, 13.415], ["Mo", -4.468, 8.876, 13.415], ["Mo", 2.257, 7.38, 13.432], ["Mo", -0.03, 0.697, 13.432], ["Mo", -2.228, 2.239, 13.44], ["Mo", -2.228, 7.368, 13.475], ["Mo", 2.201, 10.43, 13.931], ["Mo", 0.025, 3.746, 13.931], ["F", 4.455, 4.734, 14.563], ["Mo", -2.229, 5.119, 14.713], ["Mo", 0.057, 11.759, 14.747], ["Mo", 2.169, 5.075, 14.747], ["Mo", 0.013, 6.631, 15.185], ["Mo", -4.47, 6.631, 15.185], ["Mo", 4.455, 6.799, 15.291], ["Mo", 2.246, 8.203, 15.772], ["Mo", -0.019, 1.519, 15.772], ["Mo", -2.229, 8.227, 15.783], ["Mo", -2.229, 3.008, 16.208], ["Mo", 0.027, 9.614, 16.229], ["Mo", 2.2, 2.931, 16.229], ["Mo", -4.443, 4.447, 16.757], ["Mo", -0.014, 4.447, 16.757], ["Mo", -2.229, 11.097, 16.811], ["Mo", -2.228, 5.947, 17.286], ["Mo", 0.008, 12.595, 17.312], ["Mo", 2.219, 5.911, 17.312], ["Mo", 0.009, 7.413, 17.823], ["Mo", -4.466, 7.413, 17.823], ["Mo", 4.455, 7.419, 17.829], ["Mo", -0.005, 2.229, 18.341], ["Mo", 2.232, 8.913, 18.341], ["Mo", -2.228, 8.913, 18.34], ["Mo", -2.228, 3.705, 18.882], ["Mo", 0.007, 10.389, 18.881], ["Mo", 2.22, 3.705, 18.881], ["Mo", -4.447, 5.199, 19.394], ["Mo", 4.455, 5.193, 19.398], ["Mo", -0.01, 5.199, 19.394], ["Mo", -2.228, 6.686, 19.92], ["Mo", 0.0, 0.0, 19.923], ["Mo", 2.226, 6.684, 19.923], ["Mo", 0.001, 8.173, 20.448], ["Mo", -4.458, 8.173, 20.448], ["Mo", 4.455, 8.171, 20.456], ["Mo", 2.227, 9.652, 20.974], ["Mo", -2.228, 9.65, 20.973], ["Mo", 0.0, 2.968, 20.974], ["Mo", -2.228, 4.456, 21.494], ["Mo", 0.0, 11.14, 21.491], ["Mo", 2.227, 4.456, 21.491], ["Mo", -0.001, 5.936, 22.02], ["Mo", -4.456, 5.936, 22.02], ["Mo", 4.455, 5.932, 22.024]], "upper_crystal": {"fills_the_heights_above_A": 22.285, "vectors_A": [[4.4559, 0.0, 0.0], [2.2279, 6.6838, 0.0], [2.2279, 1.4853, 0.5251]], "atoms_A": [["Mo", 2.227, 11.878, 19.397]]}}, "run_times": ["r²SCAN relaxation between two leads, in our DFT code (63 atoms): 13 s on one H200.", "r²SCAN relaxation of a bicrystal and its third vector, in our DFT code, 2 runs (144 to 145 atoms): 266 to 864 s each on 32 vCPUs (AMD EPYC 9755, Intel Xeon).", "r²SCAN relaxation between two leads, in our DFT code (187 atoms): 887 s on 32 vCPUs (Intel Xeon).", "r²SCAN transmission in our DFT code, 2 runs (95 to 283 atoms): 82 to 813 s each on one H100.", "PBEsol transmission in our DFT code, 2 runs (95 to 283 atoms): 72 to 875 s each on one H100.", "LAK transmission in our DFT code, 2 runs (95 to 283 atoms): 82 to 743 s each on one H100."]}